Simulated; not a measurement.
{"formula": "PbBrF", "space_group": "P4/nmm", "property": "the elastic constants, and the bulk, shear and Young's moduli, in a hybrid", "method": {"name": "small strains in a hybrid, starting from the crystal as relaxed in r²SCANh", "program": "dft", "run_in": "r²SCANh", "as_run": ["The DFT code strained the relaxed crystal in r²SCANh. Its stresses are corrected for a coarse k-mesh by runs of r²SCAN."], "by_quantity": ["bulk modulus: r²SCANh, Hill's mean"], "in_general": "The crystal is strained slightly along each independent direction, in the hybrid that relaxed it and its own magnetic order. Each cell's atoms are relaxed on a coarse k-mesh, and r²SCAN's change of stress on a fine one corrects for that, except in a magnetic or correlated insulator, or where a strain nearly closes r²SCAN's gap. The moduli are Hill's means at 0 K. The DFT code relaxes the crystal and each strained cell's atoms, and gives the stresses. Our own scripts combine them and fit the constants."}, "notes": ["The DFT code strained the relaxed crystal in r²SCANh. Its stresses are corrected for a coarse k-mesh by runs of r²SCAN."], "values": {"bulk_modulus_in_GPa": 39, "shear_modulus_in_GPa": 18, "Young's_modulus_in_GPa": 46}, "structure": {"origin_choice": 2, "cell": {"a": 4.173, "c": 7.733}, "sites": [["Pb", "2c", 0.25, 0.25, 0.1885], ["Br", "2c", 0.25, 0.25, 0.6541], ["F", "2a", 0.75, 0.25, 0]], "relaxed_in": "r²SCANh", "starting_structure": "a measured one from the Crystallography Open Database"}, "notes_on_the_results": {"notes": ["Elastic constants in GPa (atoms relaxed under strains of about 1%, x along a and y in the plane of a and b): C₁₁ = 79.0, C₁₂ = 39.4, C₁₃ = 32.4, C₃₃ = 33.3, C₄₄ = 20.2, C₆₆ = 29.9.", "A polycrystal, by Hill's mean: bulk modulus 38.8 GPa, shear modulus 17.5 GPa, Young's modulus 45.7 GPa, Poisson's ratio 0.30.", "Held at r²SCANh's lattice and not its own, and with its atoms relaxed, r²SCAN gives a bulk modulus of 39.8 GPa and a shear modulus of 17.5 GPa."]}, "run_times": {"this_calculation": ["r²SCAN relaxation in a fixed cell for the elastic constants, 5 runs (6 atoms, 128 k-points): from 6 s to 11 s (both of those: 4 steps) on 4 vCPUs (AMD EPYC), summing to 45 s.", "r²SCANh relaxation in a fixed cell for the elastic constants, 4 runs (6 atoms, 32 k-points, 3 steps): 8 to 15 s each on 16 vCPUs (AMD EPYC), summing to 46 s.", "r²SCAN single point for the elastic constants, 8 runs (6 atoms): from 4 s (32 k-points) to 6 s (128 k-points) on 4 vCPUs (AMD EPYC), summing to 39 s.", "Together these used 18 vCPU-minutes."]}}